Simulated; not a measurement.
{"formula": "Cs2PbPuO6", "space_group": "C2/m", "property": "refractive index and optical absorption", "method": {"name": "r²SCAN by independent particles, moved to HSE06's gap, without excitons, local fields, phonons or spin–orbit coupling", "program": "dft", "known_error": "We have no test on magnets, and in our tests on 54 other crystals with direct gaps over 1.2 eV, it missed the refractive index measured below the gap by 3% on average."}, "notes": ["In a magnet one shift for all transitions is crude, and those within an ion's own shell, which colour many such crystals, are missing. With Pb and Pu, spin–orbit coupling could lower the edge by anything from almost nothing to about 1.2 eV, and no value from this spectrum is corrected for that. If p, d or f levels of Pb and Pu form a band edge, spin–orbit coupling mixes them, which can brighten a weak or forbidden transition, though not one that parity forbids. r²SCAN misplaces the f levels of Pu, so the transitions from or to them are unreliable.", "Spin–orbit coupling, which is left out, splits a partly filled f shell, and may change the gap and this spectrum markedly.", "The onsets share the error of HSE06's gap. We have no test on such magnets, and in our tests on four magnetic dioxides of actinides HSE06 missed the measured gap by 0.3 eV on average.", "Coordinates of k are in the reciprocal axes of the conventional cell.", "The remaining notes are on the crystal's structure and ground state.", "A partly filled 5f shell has several states in r²SCAN, and a calculation can end in one that is up to 0.1 eV per atom above the lowest, with another gap and another ranking of the magnetic orders. An order of the 5f electrons can distort a crystal far more here than it really does: in our tests it strained a cubic one by 3.5%.", "r²SCAN puts the filled 5f levels of plutonium too high and the empty ones too low, so the real gap may be much wider than r²SCAN's, as it was by 1.5 to 2 eV in our tests of three dioxides.", "With spin–orbit coupling a gap in r²SCAN is usually too narrow, so it needn't be nearer the real one than the gap without.", "r²SCAN can choose the wrong magnetic order, or give one to a crystal that really has none."], "caution": "Some of these results are doubtful; see the notes after them.", "values": {"refractive_index_at_long_wavelengths": 2.46, "electronic_permittivity": 6.04, "refractive_index_at_589_nm": 2.88, "refractive_index_at_589_nm_by_polarisation": {"along b": 2.73, "at 25° from a": 2.82, "at 36° from c": 3.08}, "birefringence_at_long_wavelengths": 0.129, "birefringence_at_589_nm": 0.359, "abbe_number": null, "onset_of_direct_absorption_at_1_per_μm_eV": 1.69, "onset_above_band_gap_eV": 0.04, "onset_of_direct_absorption_at_10_per_μm_eV": 2.61, "direct_absorption_at_589_nm_per_μm": 8.4, "efficiency_of_an_ideal_solar_cell_0.5_μm_thick_by_direct_absorption_percent": 27.6}, "structure": {"cell": {"a": 20.999, "b": 6.295, "c": 10.858, "beta": 100.23}, "sites": [["Cs", "4i", 0.0607, 0, 0.6873], ["Cs", "4i", 0.1889, 0, 0.0635], ["Cs", "4i", 0.3105, 0, 0.4412], ["Cs", "4i", 0.4342, 0, 0.8152], ["Pb", "2a", 0, 0, 0], ["Pb", "2d", 0, 0.5, 0.5], ["Pb", "4i", 0.2401, 0, 0.7454], ["Pu", "4i", 0.1193, 0, 0.3749], ["Pu", "4i", 0.3813, 0, 0.1328], ["O", "4i", 0.0586, 0, 0.1721], ["O", "4i", 0.1783, 0, 0.5506], ["O", "4i", 0.3243, 0, 0.9692], ["O", "4i", 0.4426, 0, 0.3255], ["O", "8j", 0.0644, 0.2739, 0.9257], ["O", "8j", 0.0651, 0.2251, 0.4303], ["O", "8j", 0.1735, 0.211, 0.3227], ["O", "8j", 0.1739, 0.2798, 0.8111]], "relaxed_in": "r²SCAN", "starting_structure": "a calculated one from the Alexandria database"}, "ground_state": {"method": "r²SCAN", "program": "dft", "energy_above_hull_meV_per_atom": 71, "magnetic_order": "ferrimagnetic"}, "notes_on_the_results": {"notes": ["Every transition is moved up by 0.63 eV, which makes the least direct gap 1.69 eV, as in HSE06. The band gap in HSE06 is 1.65 eV, and without a phonon or the flip of a spin nothing is absorbed between the two.", "The transition across r²SCAN's least direct gap, at a point near k = (1, 0.2, 0), is weak: its Kane energy 2|p|²/m is 0.07 eV, as a mean over polarisations. The first transition at that point whose mean Kane energy is 1 eV or more lies 1.42 eV higher.", "The polarisations' onsets lie close together: their spread, from where one reaches 1 per μm to where all do, is 0.02 eV.", "Up to 9 eV, the mean ε₂, smoothed by 0.1 eV, has peaks of 6.4 at 3.3 eV, 6.4 at 5.6 eV and 3.4 at 6.8 eV.", "Light of 589 nm lies above the direct gap, so the index there is the real part of a complex one, which we haven't tested and which can change fast with the wavelength. The mean index rises by 0.0733 from 656 to 486 nm, for an Abbe number of 25.3, which doesn't count, since the crystal absorbs at or near those wavelengths.", "Sunlight (AM1.5G) offers 24.0 mA/cm² above the band gap of 1.65 eV, of which a film 500 nm thick on a mirror, with no reflection at its front, absorbs 22.2. With only the radiative loss of a perfect absorber with that gap, a film's efficiency would be 27.6%.", "The remaining notes are on the crystal's structure and ground state.", "The crystal's relaxation began in space group Fm-3m with 10 atoms in the primitive cell, and didn't keep that symmetry.", "The ground state's moments on plutonium are the spins alone, without the orbital moments that spin–orbit coupling brings. The real moments on plutonium, and their order, may be quite different, or they may vanish.", "Against the structure on which the magnetic orders were first compared, the lowest one's relaxation shifts atoms by up to 0.37 Å.", "The ground state's band edges weren't searched for again with spin–orbit coupling, so its gap with that may be too wide."]}, "run_times": {"this_property": ["HSE06 single point with band energies, 2 runs (40 atoms, 12 k-points, bands at 6 k-points, spin-polarised): 15 to 22 min each on 32 vCPUs (Intel Xeon).", "PBEsol+U single point, 2 runs (40 atoms, 6 k-points, spin-polarised): 1.7 to 1.8 min each on 4 vCPUs (Intel Xeon).", "PBEsol+U search for the lowest filling of the orbitals (40 atoms, 6 k-points, spin-polarised, light settings): 95 s on 4 vCPUs (Intel Xeon).", "r²SCAN single point with independent-particle optics, 2 runs (40 atoms, 72 k-points, spin-polarised): 3.3 min (1 k-point for the optics, 102 empty bands) and 67 min (188 empty bands, k·p interpolation between the k-points) on 16 vCPUs (Intel Xeon).", "Together these used 39 vCPU-hours."]}}